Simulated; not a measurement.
{"formula": "ZrS2", "space_group": "P6_3/mmc", "property": "spin–orbit splittings at the band edges", "method": {"name": "r²SCAN with spin–orbit coupling", "program": "dft", "known_error": "In our tests on 11 semiconductors with no atom heavier than tellurium, r²SCAN's split-off energies were typically 5% under the measured ones (in Carrier and Wei, arXiv:cond-mat/0403409), while its gaps are usually too narrow, and its spin splittings have had only one test against measurement (Sakano et al., arXiv:1205.3005)."}, "notes": ["The bands, and so the gap, were made self-consistent with spin–orbit coupling, with no atom moved.", "The crystal has an inversion, which with time reversal keeps every level twofold, so no band's spins are split.", "Coordinates of k are in the reciprocal axes of the conventional cell.", "The remaining notes are on the crystal's structure and ground state.", "The gap in r²SCAN+rVV10 is typically 20 to 30% too narrow, by our tests."], "caution": "The crystal's structure or ground state is in some doubt; see the notes after the results.", "structure": {"cell": {"a": 3.675, "c": 12.84}, "sites": [["Zr", "2a", 0, 0, 0], ["S", "4f", "1/3", "2/3", 0.1122]], "relaxed_in": "r²SCAN+rVV10", "starting_structure": "a calculated one from the Alexandria database"}, "values": {"r²SCAN_gap_without_the_coupling_eV": 1.17, "r²SCAN_gap_with_the_coupling_eV": 1.16, "valence_top_at": "near k = (0.11, 0.1, 0)", "conduction_bottom_at": "M", "valence_spin_splitting_meV": 0, "valence_spin_splitting_coefficient_α_eV_Å": 0, "conduction_spin_splitting_meV": 0, "conduction_spin_splitting_coefficient_α_eV_Å": 0}, "measured": ["Measured on ZrS2 (phase not stated): band gap 1.68 eV (single crystal, 298 K, indirect, E perpendicular to c, optical transmission).", "Measured on ZrS2 (1T, P-3m1): band gap 1.68 eV.", "Measured on ZrS2 (P-3m1): band gap 1.68 eV (n-type)."], "ground_state": {"method": "r²SCAN+rVV10", "program": "dft", "energy_above_hull_meV_per_atom": 26, "magnetic_order": "none"}, "notes_on_the_results": {"notes": ["Without the coupling, neither edge is a threefold level that lies clear of the other bands, so no split-off energy is given.", "The remaining notes are on the crystal's structure and ground state.", "The crystal lies 26 meV per atom above another structure of this formula, in space group P-3m1."]}, "run_times": {"this_property": ["r²SCAN single point, 2 runs (6 atoms): 7 s (72 k-points) and 11 s (300 k-points) on 4 vCPUs (AMD EPYC).", "r²SCAN single point with band energies, 3 runs (6 atoms, 72 k-points): from 5 s (bands at 20 k-points) to 8 s (bands at 64 k-points) on 4 vCPUs (AMD EPYC), summing to 20 s.", "r²SCAN+SOC single point with band energies (6 atoms, 72 k-points, with a search for the band edges over many further k-points): 6 s on 16 vCPUs (AMD EPYC).", "Together these used 4.1 vCPU-minutes."]}}